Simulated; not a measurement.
{"material": "amorphous Ta₆₂Ge₁₇Ti₁₃Hf₈ oxide", "family": "optical oxide films and glasses", "design": {"base": "Ta", "second": "Ti", "second_percent": 13, "third": "Ge", "third_percent": 17, "fourth": "Hf", "fourth_percent": 8}, "nominal_atomic_percent": {"Ge": 5.14, "Hf": 2.42, "O": 69.79, "Ta": 18.73, "Ti": 3.93}, "method": "One cell of this glass, which learned potentials quenched from the melt and DFT then relaxed. One cell's values scatter about the glass's. Springs kept the hot anions from pairing. So fast a quench leaves more disorder than a real glass has, and the composition may really crystallise or unmix. VASP then calculated the cells in r²SCAN+rVV10 at one k-point, without spin. A cell counts as relaxed if no force is over 0.15 eV/Å. A learned potential proposes how the ions follow a strain or a field, and directions in which it slides are pinned. That can leave one cell's modulus a fifth too high. The moduli are Voigt's averages, an upper bound. Neighbours are counted within 1.32 times the cation's usual distance to its three nearest anions, and their means are over the cations. The mean bond length averages each kind of bond's median. The formation energy is from the elements' crystals and molecules, whose runs had their own cutoff and k-meshes, with no correction. The electrons' responses are plain r²SCAN's. The spectrum is of independent electrons on a finer mesh, with the empty bands raised by HSE06's shift. Tauc's line is fitted where α is 30,000 to 200,000 per cm, and no gap is given where it ends well below the cells' lowest transitions. The index is at 633 nm, from ε∞ in a finite field, with that spectrum's dispersion.", "check_against_measurements": {"summary": "Against measurements on dense films and bulk glasses of oxides and oxynitrides, this method's mean error, and its root-mean-square error in a change, were: density 1% low and 5% (45 cases); Young's modulus 18% low and 21% (29 cases); index 1% high and 3% (34 cases); dielectric constant κ 3% low and 37% (76 cases); Tauc gap 13% low and 23% (31 cases, and 1 with no value). Over amorphous materials of all sorts, they were 1% high and 2% for 50 bond lengths, and 1% high and 13% for 53 coordination numbers. No formation energy or thermal conductivity was compared.", "properties": {"density": {"bar": "met", "least_change_taken_as_resolved": "12%"}, "Young's modulus": {"bar": "missed, with an error in a change of 21% (23% among films), against a bar of 11% and 64% for predicting no change", "least_change_taken_as_resolved": "26%"}, "refractive index": {"bar": "missed, with an error in a change of 4.1% among films, against a bar of 3.5% and 19% for predicting no change", "least_change_taken_as_resolved": "7%"}, "dielectric constant κ": {"bar": "missed, with an error in a change of 37% (45% among films), against a bar of 15% and 90% for predicting no change", "least_change_taken_as_resolved": "57%"}, "Tauc gap": {"bar": "missed, with an error in a change of 23%, against a bar of 9% and 39% for predicting no change", "least_change_taken_as_resolved": "26%"}, "mean bond length": {"bar": "missed, with an error in a change of 2.7% among films, against a bar of 2% and 22% for predicting no change", "least_change_taken_as_resolved": "4%"}, "mean coordination number": {"bar": "missed, with an error in a change of 13% (15% among films), against a bar of 10% and 69% for predicting no change", "least_change_taken_as_resolved": "17%"}}}, "atoms_in_the_cell": {"Ge": 5, "Hf": 2, "O": 67, "Ta": 18, "Ti": 4}, "density_g_per_cm3": 6.539, "youngs_modulus_gpa": 88.199, "mean_coordination": 5.276, "mean_bond_length_angstrom": 1.919, "formation_energy_ev_per_atom": -2.9, "bulk_modulus_gpa": 68.911, "shear_modulus_gpa": 34.274, "failures": [], "structure_from_the_learned_potential": {"cubic_cell_side_angstrom": 10.989, "positions_angstrom": {"Ge": [[10.414, 0.374, 9.264], [1.153, 7.064, 2.136], [6.929, 6.068, 10.905], [8.499, 6.894, 4.064], [1.04, 1.257, 7.113]], "Hf": [[4.802, 3.202, 3.995], [8.487, 2.745, 7.665]], "O": [[1.396, 9.046, 10.208], [9.889, 6.327, 4.948], [5.275, 5.526, 10.878], [7.922, 4.754, 0.573], [3.013, 4.051, 10.724], [2.506, 8.863, 1.658], [6.599, 3.826, 3.353], [7.113, 6.357, 4.939], [4.694, 0.001, 6.257], [9.232, 3.923, 9.255], [10.072, 3.388, 0.876], [4.619, 4.944, 5.104], [3.044, 9.307, 7.576], [3.263, 9.666, 4.362], [9.259, 3.884, 3.535], [5.734, 6.092, 7.298], [8.38, 8.014, 6.862], [10.07, 9.925, 5.933], [7.897, 2.075, 1.656], [4.506, 2.977, 8.68], [10.262, 6.019, 0.142], [1.53, 2.285, 9.837], [9.849, 9.782, 8.694], [0.024, 8.322, 1.66], [1.257, 5.236, 5.565], [10.727, 0.028, 10.976], [2.0, 7.36, 3.659], [6.142, 1.485, 4.053], [4.196, 8.914, 10.244], [6.792, 2.872, 10.127], [6.377, 0.036, 10.619], [6.655, 8.881, 9.18], [5.219, 8.123, 4.257], [1.204, 0.076, 8.477], [5.63, 8.411, 6.688], [10.328, 1.422, 7.68], [2.072, 6.228, 0.915], [1.652, 2.339, 1.926], [1.951, 2.715, 7.275], [4.329, 6.887, 2.132], [8.556, 8.62, 3.757], [7.531, 6.33, 9.275], [3.437, 7.278, 5.932], [3.339, 1.773, 3.897], [9.82, 3.891, 6.506], [3.911, 4.112, 2.384], [10.187, 6.94, 8.414], [4.039, 0.417, 9.067], [9.009, 0.723, 3.63], [5.08, 2.72, 6.042], [6.754, 1.317, 7.895], [8.445, 6.296, 2.455], [6.851, 7.706, 0.568], [1.271, 0.637, 5.521], [0.946, 10.929, 2.654], [0.952, 4.927, 8.976], [7.962, 2.181, 5.668], [0.785, 8.051, 6.513], [0.563, 2.914, 4.33], [7.231, 10.463, 5.627], [6.93, 3.954, 7.596], [2.452, 0.132, 0.224], [5.194, 9.631, 1.8], [4.492, 1.932, 0.303], [8.958, 1.409, 9.685], [3.482, 5.02, 7.788], [0.202, 5.614, 2.72]], "Ta": [[0.942, 9.904, 0.982], [8.771, 10.219, 4.681], [8.463, 2.761, 10.972], [6.888, 7.581, 7.927], [5.855, 9.257, 10.986], [6.189, 1.087, 6.073], [5.457, 1.53, 9.719], [2.565, 2.067, 0.366], [7.848, 2.452, 3.566], [2.469, 3.839, 8.776], [3.961, 8.672, 2.842], [10.16, 8.509, 7.382], [2.792, 9.948, 9.308], [5.314, 6.645, 5.452], [10.602, 4.463, 4.971], [1.552, 1.415, 3.74], [3.784, 5.393, 1.077], [9.693, 5.076, 1.671]], "Ti": [[1.751, 6.953, 5.448], [10.285, 5.435, 9.403], [4.048, 9.31, 6.008], [5.17, 4.133, 7.326]]}}, "structure_relaxed_by_dft": {"cubic_cell_side_angstrom": 10.999, "positions_angstrom": {"Ge": [[10.435, 0.389, 9.273], [1.176, 7.1, 2.128], [6.949, 6.072, 10.908], [8.49, 6.904, 4.05], [1.05, 1.262, 7.12]], "Hf": [[4.81, 3.206, 4.007], [8.507, 2.744, 7.675]], "O": [[1.4, 9.053, 10.205], [9.851, 6.283, 4.953], [5.286, 5.538, 10.904], [7.951, 4.756, 0.559], [3.023, 4.053, 10.74], [2.493, 8.83, 1.654], [6.614, 3.841, 3.386], [7.05, 6.424, 4.879], [4.688, 0.013, 6.226], [9.244, 3.932, 9.261], [10.091, 3.383, 0.874], [4.583, 4.961, 5.069], [3.057, 9.327, 7.564], [3.204, 9.727, 4.325], [9.285, 3.872, 3.523], [5.75, 6.087, 7.278], [8.394, 8.039, 6.849], [10.093, 9.955, 5.976], [7.917, 2.092, 1.662], [4.505, 2.976, 8.7], [10.292, 6.023, 0.14], [1.532, 2.295, 9.849], [9.852, 9.802, 8.722], [0.015, 8.339, 1.656], [1.259, 5.224, 5.566], [10.732, 0.051, 10.994], [2.002, 7.375, 3.673], [6.15, 1.481, 4.059], [4.211, 8.919, 10.252], [6.797, 2.884, 10.136], [6.392, 0.047, 10.641], [6.678, 8.894, 9.19], [5.139, 8.247, 4.369], [1.218, 0.085, 8.492], [5.603, 8.41, 6.726], [10.347, 1.431, 7.683], [2.097, 6.236, 0.913], [1.647, 2.318, 1.936], [1.954, 2.729, 7.291], [4.339, 6.869, 2.208], [8.591, 8.631, 3.756], [7.512, 6.332, 9.265], [3.407, 7.283, 5.962], [3.354, 1.773, 3.905], [9.838, 3.868, 6.513], [3.923, 4.09, 2.385], [10.149, 6.94, 8.427], [4.049, 0.42, 9.068], [9.022, 0.73, 3.658], [5.093, 2.732, 6.05], [6.752, 1.311, 7.913], [8.444, 6.279, 2.444], [6.858, 7.709, 0.577], [1.302, 0.611, 5.542], [0.956, 10.913, 2.654], [0.974, 4.955, 8.98], [7.966, 2.186, 5.682], [0.771, 8.044, 6.522], [0.559, 2.872, 4.342], [7.254, 10.474, 5.651], [6.951, 3.954, 7.595], [2.45, 0.124, 0.222], [5.199, 9.626, 1.803], [4.501, 1.926, 0.306], [8.967, 1.419, 9.681], [3.505, 5.019, 7.781], [0.223, 5.633, 2.712]], "Ta": [[0.936, 9.917, 0.96], [8.801, 10.226, 4.702], [8.48, 2.775, 10.973], [6.897, 7.605, 7.92], [5.875, 9.268, 10.987], [6.208, 1.084, 6.075], [5.477, 1.527, 9.724], [2.571, 2.07, 0.374], [7.86, 2.451, 3.571], [2.486, 3.847, 8.793], [3.955, 8.68, 2.84], [10.171, 8.528, 7.403], [2.808, 9.953, 9.296], [5.268, 6.657, 5.478], [10.621, 4.438, 4.973], [1.569, 1.378, 3.748], [3.799, 5.389, 1.096], [9.725, 5.069, 1.682]], "Ti": [[1.736, 6.947, 5.455], [10.311, 5.446, 9.417], [4.037, 9.344, 5.943], [5.184, 4.121, 7.348]]}}, "run_times": ["melt and quench on the learned potential PET-MAD-S 1.6 (with VASP's single points, to correct its pressure), 6 runs (96 to 103 atoms): 8,172 to 16,192 s each on 4 vCPUs (AMD EPYC).", "r²SCAN+rVV10 relaxation in VASP, 6 runs (96 to 103 atoms): 836 to 5,919 s each on 16 vCPUs (AMD EPYC, Intel Xeon).", "r²SCAN response to a field in VASP, 4 runs (96 to 103 atoms): 1,675 to 2,764 s each on 16 vCPUs (AMD EPYC, Intel Xeon).", "r²SCAN+rVV10 force constants in VASP, 4 runs (96 to 103 atoms): 1,247 to 1,884 s each on 16 vCPUs (AMD EPYC, Intel Xeon).", "r²SCAN+rVV10 elastic constants in VASP, 6 runs (96 to 103 atoms): 1,409 to 2,669 s each on 16 vCPUs (AMD EPYC, Intel Xeon).", "HSE06 levels in VASP, 4 runs (96 to 103 atoms): 251 to 373 s each on 16 vCPUs (AMD EPYC, Intel Xeon).", "r²SCAN optical spectrum in VASP, 4 runs (96 to 103 atoms): 886 to 1,128 s each on 16 vCPUs (AMD EPYC, Intel Xeon)."]}